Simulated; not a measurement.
{"formula": "Li2V2O5F2", "space_group": "Cc", "property": "spin–orbit splittings at the band edges", "method": {"name": "r²SCAN with spin–orbit coupling", "program": "dft", "known_error": "In our tests on 11 semiconductors with no atom heavier than tellurium, r²SCAN's split-off energies were typically 5% under the measured ones (in Carrier and Wei, arXiv:cond-mat/0403409), while its gaps are usually too narrow, and its spin splittings have had only one test against measurement (Sakano et al., arXiv:1205.3005)."}, "notes": ["The bands, and so the gap, were made self-consistent with spin–orbit coupling, with no atom moved.", "Coordinates of k are in the reciprocal axes of the conventional cell.", "The remaining notes are on the crystal's structure and ground state.", "In our tests on thirteen oxides of pentavalent V, the gap in r²SCAN was from 13% narrower than the measured one to 30% wider, and more often wider."], "caution": "The crystal's structure or ground state is in some doubt; see the notes after the results.", "structure": {"cell": {"a": 12.259, "b": 7.098, "c": 6.745, "beta": 122}, "sites": [["Li", "4a", 0, 0.0051, 0], ["Li", "4a", 0.0906, 0.2835, 0.3402], ["V", "4a", 0.1548, 0.2863, 0.9227], ["V", "4a", 0.3739, 0.0065, 0.3731], ["O", "4a", 0.035, 0.2952, 0.9764], ["O", "4a", 0.2054, 0.5013, 0.4499], ["O", "4a", 0.2744, 0.1864, 0.2153], ["O", "4a", 0.2724, 0.1656, 0.8327], ["O", "4a", 0.4211, 0.0674, 0.6702], ["F", "4a", 0.039, 0.2872, 0.5839], ["F", "4a", 0.069, 0.0237, 0.3167]], "relaxed_in": "r²SCAN", "starting_structure": "a calculated one from the Materials Project"}, "values": {"r²SCAN_gap_without_the_coupling_eV": 2.47, "r²SCAN_gap_with_the_coupling_eV": 2.46, "valence_top_at": "near k = (0.29, 0, −0.52)", "conduction_bottom_at": "near k = (0.25, 0, −0.56)", "valence_spin_splitting_meV": 6, "conduction_spin_splitting_meV": 14}, "ground_state": {"method": "r²SCAN", "program": "dft", "energy_above_hull_meV_per_atom": 72, "magnetic_order": "none"}, "notes_on_the_results": {"notes": ["Without the coupling, neither edge is a threefold level that lies clear of the other bands, so no split-off energy is given.", "Spins at the valence edge: the band's two branches lie 6.1 meV apart. The edge lies 0.165 Å⁻¹ from the zone-boundary point k = (0, 0, 0.5), where time reversal makes them meet, and 49 meV higher than the band there. That is more than the splitting, so the edge has been moved by something else, and no linear coefficient describes it.", "Spins at the conduction edge: the band's two branches lie 14 meV apart. The edge lies 0.129 Å⁻¹ from the zone-boundary point k = (0, 0, 0.5), where time reversal makes them meet, and 26 meV lower than the band there. That is more than the splitting, so the edge has been moved by something else, and no linear coefficient describes it.", "The remaining notes are on the crystal's structure and ground state.", "Learned potentials relaxed some other structures of this formula and put them higher, and DFT didn't calculate them, so one may still be lower."]}, "run_times": {"this_property": ["r²SCAN+SOC single point with band energies (22 atoms, 48 k-points, with a search for the band edges over many further k-points): 64 s on 16 vCPUs (Intel Xeon)."]}}